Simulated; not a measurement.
{"formula": "BaTi2TeO8", "space_group": "C2/m", "property": "effective masses", "method": {"name": "r²SCAN without spin–orbit coupling or phonons, as the bare bands' conductivity masses, averaged over each edge's carriers at 300 K", "program": "The DFT code and BoltzTraP2 26.3.1"}, "notes": ["A carrier's mass is the harmonic mean over directions.", "The distance to the next band is the least at one k-point, among the states within 0.1 eV of the edge.", "Values are capped at 50 mₑ. A heavier mass is only rough, and the interpolation's noise can make it far too light.", "Coordinates of k are in the reciprocal axes of the conventional cell.", "The remaining notes are on the crystal's structure and ground state.", "In a wide-gap oxide of Ti, V, Nb, Ta, Mo or W, the gap in r²SCAN is typically 0 to 15% below the measured edge of absorption, by our tests."], "caution": "Some of these results are doubtful; see the notes after them.", "values": {"electron_mass_mₑ": 3.7, "electron_masses_by_direction_mₑ": {"along b": 1.4, "at 5° from the normal to the bc plane": 20, "at 5° from c": "over 50"}, "electron_density_of_states_mass_mₑ": 11, "effective_density_of_conduction_states_at_300_K_per_cm3": 8.8e+20, "conduction_bottom_at": "near k = (0, 0.57, 0)", "distance_to_the_next_conduction_band_eV": 1.0, "hole_mass_mₑ": 2.5, "hole_masses_by_direction_mₑ": {"at 19° from [10−1]": 1.6, "along b": 1.9, "at 12° from [101]": 41}, "hole_density_of_states_mass_mₑ": 4.5, "effective_density_of_valence_states_at_300_K_per_cm3": 2.4e+20, "valence_top_at": "zone-boundary point k = (0, 0, 0.5)", "distance_to_the_next_valence_band_eV": 0.16}, "structure": {"cell": {"a": 8.63, "b": 5.788, "c": 7.704, "beta": 92.5}, "sites": [["Ba", "2a", 0, 0, 0], ["Ti", "4i", 0.3708, 0, 0.7017], ["Te", "2c", 0, 0, 0.5], ["O", "4i", 0.2188, 0, 0.5289], ["O", "4i", 0.3078, 0, 0.907], ["O", "8j", 0.0112, 0.2285, 0.3197]], "relaxed_in": "r²SCAN", "starting_structure": "a calculated one from the Alexandria database"}, "ground_state": {"method": "r²SCAN", "program": "dft", "energy_above_hull_meV_per_atom": 115, "magnetic_order": "none"}, "notes_on_the_results": {"notes": ["Electrons, whose edge lies at a point near k = (0, 0.57, 0): 1.35 mₑ along b, 20.1 at 5° from the normal to the bc plane and 59 at 5° from c, with a harmonic mean of 3.72. Their density-of-states mass, with all bands and valleys, is 10.7 mₑ. At the edge's own wavevector, the next band lies 1.15 eV higher. Among the states within 0.1 eV of the edge, that vertical distance falls to about 1.00 eV."], "on_the_method": {"known_error": "We have no test on bands as narrow as its electrons', whose masses depend strongly on the functional, and whose real carriers often hop as small polarons, while in our tests the holes' masses of nine semiconductors were 13% off HSE06's."}}, "run_times": {"this_property": ["r²SCAN single point with band energies (12 atoms, 48 k-points, bands at 82 k-points): 19 s on 4 vCPUs (AMD EPYC).", "r²SCAN single point with band energies, 4 runs (12 atoms, 48 k-points): from 11 s (bands at 320 k-points) to 16 s (bands at 288 k-points) on 16 vCPUs (AMD EPYC), summing to 53 s.", "BoltzTraP2, band interpolation and Boltzmann transport (12 atoms, 5 bands, 595 irreducible k-points): 9 s on 4 vCPUs (AMD EPYC).", "Together these used 16 vCPU-minutes."]}}